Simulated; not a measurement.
{"formula": "BaSrMgP2", "space_group": "Cmc2_1", "property": "orbital make-up of the electronic states", "method": {"name": "r²SCAN+rVV10, with Löwdin's projections of the states", "program": "our DFT code", "known_error": "In our tests on 61 crystals, our DFT code and VASP agreed within 0.05 eV on a centre and 1 point on a share nine times in ten, but another choice of orbitals often changes a share by 10 to 60% of itself, and typically moves a centre by 0.1 eV, or by 0.3 for an early metal's d and 0.7 for a metal's p."}, "notes": ["Our DFT code projects the states on free atoms' orbitals, made orthogonal by Löwdin's method, and our own script averages over energy, so counts and shares are approximate.", "A shell's centre is the mean energy of the middle 80% of its filled states, over all its element's atoms, and its marks are the means around their 10% and 90% points. Its count includes its share of the bonds, so a formally empty shell has one too.", "Energies are from the valence-band top, and states are counted down to −17 eV. A shell may have gaps between its marks, so its centre is a mean and needn't be a level. Weight in a distant band can pull a mark far out, and the centre too.", "The shares of the highest filled and the lowest empty state are means over any states that are degenerate with them. Those within 0.3 eV can differ, since a flatter band nearby can outweigh that state.", "The rest of the states lies in shells that aren't named, such as most elements' outer s, or in no orbital, as between the atoms. Most metals' empty p shells aren't projected on, so their neighbours' counts and shares take in part of that weight.", "The empty d shells of Ba and Sr are projected on for the shares, and not for the counts.", "The d shells of Ba and Sr are wide enough to take in part of the neighbours' states, so their weight in the filled states can be too high.", "These states are calculated without spin–orbit coupling, which would split Ba 5p.", "The remaining notes are on the crystal's structure and ground state.", "The gap in r²SCAN+rVV10 is typically 20 to 30% too narrow, by our tests."], "structure": {"cell": {"a": 4.42, "b": 17.107, "c": 7.478}, "sites": [["Ba", "4a", 0, 0.203, 0], ["Sr", "4a", 0, 0.0341, 0.3181], ["Mg", "4a", 0, 0.4084, 0.1675], ["P", "4a", 0, 0.1631, 0.5862], ["P", "4a", 0, 0.445, 0.5211]], "relaxed_in": "r²SCAN+rVV10", "starting_structure": "a calculated one from the Open Quantum Materials Database"}, "values": {"filled_shells": {"Ba 5p": {"electrons_per_atom": 6.0, "centre_eV": -12.99, "lower_mark_eV": -13.2, "upper_mark_eV": -12.5}, "P 3p": {"electrons_per_atom": 5.0, "centre_eV": -1.27, "lower_mark_eV": -2.7, "upper_mark_eV": -0.5}}, "shares_within_0.3_eV_of_the_valence_band_top_percent": {"P 3p": 84, "Sr 4d": 7, "Ba 5d": 5, "the rest": 4}, "shares_within_0.3_eV_of_the_conduction_band_bottom_percent": {"Ba 5d": 56, "Sr 4d": 27, "P 3p": 5, "the rest": 13}, "shares_of_the_highest_filled_state_percent": {"P 3p": 88, "Sr 4d": 7, "Ba 5d": 1, "the rest": 4}, "shares_of_the_lowest_empty_state_percent": {"Ba 5d": 56, "Sr 4d": 30, "P 3p": 2, "the rest": 13}}, "ground_state": {"method": "r²SCAN+rVV10", "program": "our DFT code", "energy_above_hull_meV_per_atom": 0, "magnetic_order": "none"}, "notes_on_the_results": {"notes": ["The highest energy at which Ba 5p holds most of the states is −12.72 eV, and the next band begins 3.15 eV above that."]}, "run_times": {"this_property": ["Our DFT code, r²SCAN+rVV10 single point with density of states, 2 runs (10 atoms, 144 k-points, 1,352-point k-mesh for the density of states): 40 to 46 s each on 16 vCPUs (AMD EPYC).", "Of these, the runs added for the analysis of the shells (methods run: r²SCAN+rVV10) used 11 vCPU-minutes.", "Of these, the runs added for the analysis of the band edges (methods run: r²SCAN+rVV10) used 12 vCPU-minutes.", "A calculation may also rest on runs that weren't added for it."]}}